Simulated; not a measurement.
{"formula": "Y2CoCuAl4", "space_group": "Amm2", "property": "Bader charges", "method": {"name": "r²SCAN, with Bader's analysis of the density", "program": "our DFT code", "known_error": "In our tests on over 100 crystals, our DFT code's and VASP's mean charges of an element differed by 0.01 e in the median, and by about 0.3 e at most, in perchlorates, where our DFT code's match a calculation with all the electrons."}, "notes": ["Sites are numbered by element in the order of the structure's list, and are given only where an element's atoms differ by 0.05 e or more.", "A Bader charge is not an oxidation state: in a salt it's usually smaller, and in an alloy it also counts how the atoms share the space.", "Our own script averages the atoms' charges, and gives any maximum of the density on a bond between two like atoms of a non-metal or metalloid to those atoms.", "Electrons between the atoms, as in an electride, count as an atom's unless the density has a maximum there.", "The remaining notes are on the crystal's structure and ground state.", "r²SCAN puts the magnetic metals Cr, Fe and Co too low in energy beside many of their compounds, so one that has been made can seem unstable, most of all where that element is among its competing phases."], "values": {"mean_charges_e": {"Y": 1.58, "Co": -3.37, "Cu": -2.7, "Al": 0.73}, "charges_of_unlike_sites_e": {"Al1": 0.82, "Al2": 0.64}, "mean_basin_volumes_Å3": {"Y": 16.2, "Co": 28.1, "Cu": 25.8, "Al": 14.3}}, "structure": {"cell": {"a": 6.873, "b": 4.043, "c": 10.32}, "sites": [["Y", "2a", 0, 0, 0], ["Y", "2b", 0.5, 0, 0.1213], ["Co", "2a", 0, 0, 0.2731], ["Cu", "2b", 0.5, 0, 0.8424], ["Al", "4c", 0.189, 0, 0.719], ["Al", "4c", 0.301, 0, 0.4]], "relaxed_in": "r²SCAN", "starting_structure": "a calculated one from the Open Quantum Materials Database"}, "ground_state": {"method": "r²SCAN", "program": "our DFT code", "energy_above_hull_meV_per_atom": 14, "magnetic_order": "none"}, "run_times": {"this_property": ["Our DFT code, r²SCAN single point with Bader charges (8 atoms, 600 k-points): 50 s on 4 vCPUs (AMD EPYC)."]}}